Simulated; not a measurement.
{"formula": "GaSi23", "space_group": "Pm-3n", "property": "plasma frequency and Fermi velocity", "method": {"name": "r²SCAN", "program": "The DFT code and BoltzTraP2 26.3.1", "known_error": "In our tests on 28 metals, its plasma frequencies missed the measured ones by 13% in the median and were mostly too high, most of all in the magnets Fe and FeSn, at 1.7 and 2.6 times the measured."}, "notes": ["BoltzTraP2 interpolated the bands from 168 irreducible k-points. The sums over the Fermi surface are at 300 K, without spin–orbit coupling. The plasma frequency is Drude's, unscreened. All electrons are taken to have one mean free path λ, which isn't calculated. Correlations that make electrons heavier are left out."], "structure": {"cell": {"a": 10.19}, "sites": [["Ga", "2a", 0, 0, 0], ["Si", "6c", 0.25, 0, 0.5], ["Si", "16i", 0.1833, 0.1833, 0.1833], ["Si", "24k", 0, 0.3081, 0.1171]], "relaxed_in": "r²SCAN", "starting_structure": "a calculated one from the Alexandria database"}, "values": {"plasma_frequency_eV": 1.63, "rms_fermi_velocity_1e5_m_per_s": 3.53, "resistivity_times_mean_free_path_1e-16_ohm_m2": 66.4}, "ground_state": {"method": "r²SCAN", "program": "dft", "energy_above_hull_meV_per_atom": 132, "magnetic_order": "none"}, "notes_on_the_results": {"notes": ["The remaining notes are on the crystal's structure and ground state.", "The ground state's Fermi level lies about 0.3 eV above a gap of about 0.9 eV, with 2 electrons between them for every 48 atoms."]}, "run_times": {"this_property": ["r²SCAN single point with band energies, 9 runs (48 atoms, 54 k-points): from 13 s (bands at 10 k-points) to 1.8 min (bands at 320 k-points) on 16 vCPUs (AMD EPYC), summing to 9.9 min.", "BoltzTraP2, band interpolation and Boltzmann transport, 5 runs (48 atoms): from 2 s (4 bands, 10 irreducible k-points) to 2 s (6 bands, 168 irreducible k-points) on 4 vCPUs (AMD EPYC), summing to 10 s.", "Together these used 2.7 vCPU-hours."]}}